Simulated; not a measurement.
{"property": "the equilibrium shape of a monolayer island, and the repulsion between steps, from series of vicinal faces", "crystal": "bcc W", "terrace": "(211)", "series": ["Steps on W(211), by the step's direction"], "method": "Plane-wave PAW DFT in VASP 6.6.1, in r²SCAN+rVV10, PBEsol, RPBE and LDA, with the dataset W_sv (made for PBE), a cutoff of 400 eV and 0.3 eV of first-order Methfessel–Paxton smearing, from which the energies are extrapolated to none. In rVV10, b is 11.95. PBEsol relaxed the atoms, keeping their symmetry, until no force passed 0.010 eV/Å, with rough real-space projectors and 11 to 38 k-points in the whole zone. Each method's energy is a single point on that structure, stretched to the method's own bulk lattice, on 64 to 203 k-points in PBEsol and as dense a mesh in the others. Each slab's energy includes a small correction for the truncation of its Ewald sum. The runs have no spin. There is no spin–orbit, zero-point or thermal term. No reconstruction was tried, though some real faces and edges have one. The slabs are about 18 Å thick.", "definitions": "A step's energy is that of a vicinal face, which is a regular staircase of steps one layer high, less that of its terraces, from flat slabs, for each length of step. Where an edge can end in several ways the lowest counts. No rotation maps this terrace onto itself, so of two steps that descend opposite ways along its mirror line, only the sum of the energies is free of convention. Each one's own depends on our counting the terraces' area by perpendicular projection. The shape doesn't. Elastic and dipolar forces between steps add a strength over the squared width to the lone step's energy. The fit takes that form. Its ± adds in quadrature its standard error, from few points, and its change when the terraces' energy comes from the two flat slabs of the nearest thicknesses in place of a line through all. It leaves out other errors that the points share. These terraces are narrow, and electronic interactions, which can have either sign, may outweigh that term, so a strength isn't resolved if it's within about three errors of zero, or if the energies change little more with the width than in the numerical checks. The ratios and the shape use each step's widest terraces, and not the fit. The shape is Wulff's construction for a large island one layer high at 0 K, from these directions alone. At real temperatures kinks round its corners.", "known_errors": "This method missed our check against eight ratios of step energies from measured island shapes, which are at finite temperature. r²SCAN+rVV10's median error was 14% (PBEsol 12%, LDA 10%, RPBE 21%), against our mark of 5%, and 15% for guessing that all steps are alike. It was within 7% on Cu(111), Cu(100), Al(111) and Pb(111), and 22% high on Pt(111). Those figures are for Al's first slabs, which were 18 Å thick. At 24 Å, with a denser k-mesh and wider smearing, r²SCAN+rVV10's ratio for Al(111) goes from 3% low to 7% low, which puts the wrong step lowest. In PBEsol tests, steps' energies on Cu(111), Cu(100), Ru(0001), Mo(110) and Ir(111) stayed within ±1.5% in slabs 16 to 24 Å thick. Al's were up to 17% higher at 18 Å than at 24 Å with a denser k-mesh and wider smearing. From 24 to 36 Å, four of Al's then stayed within ±3%. One on Ir(110) varied by ±9% from 18 to 30 Å, one on Pb(100) by ±10% from 18 to 24 Å, and one on Pb(111) by ±13% from 18 to 36 Å. On wide terraces of Cu and Ag, a k-mesh 1.7 times as dense each way moved them by 1 to 3%. So a ratio within about 5% of one isn't resolved.", "steps": {"the step along [-111]": {"vicinal_faces": ["(312)", "(523)", "(734)"], "terraces'_widths_in_PBEsol_ang": [6.7, 11.2, 15.6], "energies_meV_per_ang": {"r²SCAN+rVV10": [67.0, 73.6, 77.9], "PBEsol": [59.6, 64.7, 68.4], "RPBE": [54.8, 61.0, 63.1], "LDA": [61.3, 66.7, 70.4]}, "each_one's_largest_change_in_PBEsol_on_a_thinner_slab_or_a_coarser_k_mesh_meV_per_ang": [4.5, 12.5, 16.7], "fitted_lone_step's_energy_meV_per_ang": {"r²SCAN+rVV10": "79.3 ± 4.5", "PBEsol": "69.4 ± 3.3", "RPBE": "64.8 ± 2.5", "LDA": "71.5 ± 3.1"}, "fitted_strength_of_repulsion_meV_ang": {"r²SCAN+rVV10": "-566 ± 159", "PBEsol": "-451 ± 128", "RPBE": "-465 ± 72", "LDA": "-463 ± 124"}, "sides_that_symmetry_makes_alike": 2, "share_of_the_island's_outline_percent": {"r²SCAN+rVV10": 63, "PBEsol": 64, "RPBE": 63, "LDA": 63}}, "the step along [01-1] (that of faces tilted towards (111))": {"vicinal_faces": ["(433)", "(322)", "(855)", "(533)"], "terraces'_widths_in_PBEsol_ang": [6.4, 9.1, 11.8, 14.6], "energies_meV_per_ang": {"r²SCAN+rVV10": [88.2, 102.4, 106.7, 97.8], "PBEsol": [84.8, 96.6, 99.6, 90.6], "RPBE": [75.2, 86.7, 89.6, 81.3], "LDA": [86.7, 97.9, 100.8, 91.8]}, "each_one's_largest_change_in_PBEsol_on_a_thinner_slab_or_a_coarser_k_mesh_meV_per_ang": [13.9, 16.3, 20.2, 27.4], "fitted_lone_step's_energy_meV_per_ang": {"r²SCAN+rVV10": "107.2 ± 6.3", "PBEsol": "99.0 ± 5.8", "RPBE": "89.3 ± 5.3", "LDA": "99.9 ± 5.7"}, "fitted_strength_of_repulsion_meV_ang": {"r²SCAN+rVV10": "-703 ± 400", "PBEsol": "-499 ± 386", "RPBE": "-513 ± 373", "LDA": "-458 ± 380"}, "sides_that_symmetry_makes_alike": 1, "share_of_the_island's_outline_percent": {"r²SCAN+rVV10": 19, "PBEsol": 18, "RPBE": 18, "LDA": 18}}, "the step along [0-11] (that of faces tilted towards (100))": {"vicinal_faces": ["(411)", "(311)", "(833)", "(12 5 5)"], "terraces'_widths_in_PBEsol_ang": [4.6, 7.3, 10.0, 15.5], "energies_meV_per_ang": {"r²SCAN+rVV10": [142.3, 152.3, 160.0, 164.9], "PBEsol": [132.7, 140.2, 147.4, 150.2], "RPBE": [121.6, 128.8, 135.3, 138.1], "LDA": [133.7, 141.0, 148.4, 150.8]}, "each_one's_largest_change_in_PBEsol_on_a_thinner_slab_or_a_coarser_k_mesh_meV_per_ang": [3.5, 0.8, 2.6, 6.8], "fitted_lone_step's_energy_meV_per_ang": {"r²SCAN+rVV10": "164.8 ± 3.3", "PBEsol": "150.5 ± 2.4", "RPBE": "138.3 ± 2.1", "LDA": "151.2 ± 2.3"}, "fitted_strength_of_repulsion_meV_ang": {"r²SCAN+rVV10": "-493 ± 102", "PBEsol": "-387 ± 82", "RPBE": "-374 ± 74", "LDA": "-378 ± 80"}, "sides_that_symmetry_makes_alike": 1, "share_of_the_island's_outline_percent": {"r²SCAN+rVV10": 19, "PBEsol": 18, "RPBE": 18, "LDA": 18}}}, "lowest_step": {"r²SCAN+rVV10": "the step along [-111]", "PBEsol": "the step along [-111]", "RPBE": "the step along [-111]", "LDA": "the step along [-111]"}, "ratios_of_energies_to_that_of_the step along [-111]": {"the step along [01-1] (that of faces tilted towards (111))": {"r²SCAN+rVV10": 1.26, "PBEsol": 1.33, "RPBE": 1.29, "LDA": 1.3}, "the step along [0-11] (that of faces tilted towards (100))": {"r²SCAN+rVV10": 2.12, "PBEsol": 2.2, "RPBE": 2.19, "LDA": 2.14}}, "island's_greatest_width_divided_by_its_least": {"r²SCAN+rVV10": 1.96, "PBEsol": 2.03, "RPBE": 2.01, "LDA": 1.99}, "bulk_lattices_ang": {"r²SCAN+rVV10": {"a": 3.168}, "PBEsol": {"a": 3.156}, "RPBE": {"a": 3.198}, "LDA": {"a": 3.142}}, "doubts": ["Some of these results are doubtful; see the notes after them."], "notes_on_the_results": {"doubts": ["Of the (523) face: A numerical check moves PBEsol's 177 meV by 34 meV, so the values may be off by about as much. The thinner slab moves PBEsol's dipole of -0.034 debye by 0.012, so the dipoles are only rough.", "Of the (734) face: A numerical check moves PBEsol's 187 meV by 46 meV, so the values may be off by about as much. The thinner slab moves PBEsol's dipole of -0.027 debye by 0.023, so the dipoles are only rough.", "Of the (433) face: A numerical check moves PBEsol's 379 meV by 62 meV, so the values may be off by about as much.", "Of the (322) face: A numerical check moves PBEsol's 431 meV by 73 meV, so the values may be off by about as much. In r²SCAN+rVV10, spin lowers the thinner slab by 7 meV for each period of step, so that method's values, which are without spin, aren't of its lowest state. The other methods weren't tried with spin.", "Of the (855) face: A numerical check moves PBEsol's 444 meV by 90 meV, so the values may be off by about as much. In r²SCAN+rVV10, spin lowers the thinner slab by 16 meV for each period of step, so that method's values, which are without spin, aren't of its lowest state. The other methods weren't tried with spin.", "Of the (533) face: A numerical check moves PBEsol's 405 meV by 123 meV, so the values may be off by about as much. In r²SCAN+rVV10, spin lowers the thinner slab by 18 meV for each period of step, so that method's values, which are without spin, aren't of its lowest state. The other methods weren't tried with spin. The thinner slab moves PBEsol's dipole of 0.164 debye by 0.047, so the dipoles are only rough.", "Of the (12 5 5) face: In r²SCAN+rVV10, spin lowers the thinner slab by 5 meV for each period of step, so that method's values, which are without spin, aren't of its lowest state. The other methods weren't tried with spin."]}, "run_times": ["r²SCAN+rVV10 fit of a bulk lattice, in VASP (1 atoms): 93 s on 16 vCPUs (AMD EPYC).", "PBEsol fit of a bulk lattice, in VASP (1 atoms): 35 s on 16 vCPUs (AMD EPYC).", "RPBE fit of a bulk lattice, in VASP (1 atoms): 32 s on 16 vCPUs (AMD EPYC).", "LDA fit of a bulk lattice, in VASP (1 atoms): 31 s on 16 vCPUs (AMD EPYC).", "PBEsol relaxation of a slab, in VASP, 22 runs (6 to 27 atoms): 231 to 3,998 s each on 16 vCPUs (AMD EPYC, Intel Xeon).", "r²SCAN+rVV10 single point of a slab, in VASP, 22 runs (6 to 27 atoms): 243 to 5,582 s each on 16 vCPUs (AMD EPYC, Intel Xeon).", "PBEsol single point of a slab, in VASP, 24 runs (6 to 27 atoms): 238 to 2,689 s each on 16 vCPUs (AMD EPYC, Intel Xeon).", "RPBE single point of a slab, in VASP, 17 runs (6 to 23 atoms): 147 to 3,346 s each on 16 vCPUs (AMD EPYC, Intel Xeon).", "LDA single point of a slab, in VASP, 21 runs (6 to 23 atoms): 195 to 3,162 s each on 16 vCPUs (AMD EPYC, Intel Xeon).", "PBEsol relaxation of a slab, in VASP, 15 runs (33 to 79 atoms): 428 to 3,283 s each on 32 vCPUs (AMD EPYC, Intel Xeon).", "r²SCAN+rVV10 single point of a slab, in VASP, 19 runs (33 to 79 atoms): 363 to 13,600 s each on 32 vCPUs (AMD EPYC, Intel Xeon).", "PBEsol single point of a slab, in VASP, 24 runs (33 to 79 atoms): 494 to 6,641 s each on 32 vCPUs (AMD EPYC, Intel Xeon).", "RPBE single point of a slab, in VASP, 9 runs (33 to 79 atoms): 1,174 to 5,573 s each on 32 vCPUs (AMD EPYC).", "LDA single point of a slab, in VASP, 9 runs (33 to 79 atoms): 847 to 5,295 s each on 32 vCPUs (AMD EPYC, Intel Xeon)."]}